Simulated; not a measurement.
{"material": "amorphous SiO₂/largely crystalline HfO₂ with an oxide layer of 50% Ga and 50% In, at 10.9×10¹⁴ cations/cm²", "family": "thinner and thicker dipole layers between amorphous silica and largely crystalline hafnia", "design": {"dopant": "In", "codopant": "Ga", "share": 50, "cations": 12}, "added_cations_1e14_per_cm2": {"Ga": 5.44, "In": 5.44}, "method": "Learned potentials made this structure. NEP89 quenched the two films, and PET-MAD relaxed them, and then, with every mass set to 25 u, melted the middle of the stack at 5000 K, held it at 3200 K for 4.5 ps, cooled it to 1400 K in 9 ps and then to 100 K, and relaxed it. r²SCAN at 500 eV (PAW, Γ point, dipole correction) then relaxed it for up to 12 steps, towards 0.12 eV/Å. Atoms tagged 0 stayed where the potentials put them, and those tagged 2 moved as one body. The undoped stacks' and crystalline oxides' values were calculated beforehand in the DFT code, with the same PAW files. A threshold shift is the vacuum step of a blank, which is the same stack with a layer of HfO₂, less this stack's. The blank's layer has as many cations as this one. What HSE06 adds to the blank is taken from a blank with eight. No cell was tested for whether bonds still join the silica to the hafnia.", "check_against_measurements": "At this dose the method failed its check. With La, Al and Y, mean shifts from the blank were 0.37 V off, where predicting no shift gives 0.29, though the three came out in the measured order. From the stack with no layer, which wasn't the check's zero, they were 0.20 V off. The measured values were interpolated or scaled from other doses, and the other elements and quantities are unchecked at this one. No measured shift was compared for Ga. No measured shift was compared for In.", "limits": "There is no silicon channel, gate metal or fixed charge, and the layer was put at the interface by hand. The potentials have no explicit long-range electrostatics. PET-MAD's energies favour large dipoles more than r²SCAN's do, so it probably exaggerates differences between layers. The slab's free faces can set its gap. The melt's height is fixed by an assumed volume for each oxide, which the added thickness mostly repeats.", "note": "This is one small glass. Its step scatters from glass to glass by 0.6 to 1.2 V, depending on the layer, so only the mean of many is a prediction. A state's shares are as the DFT code divides it among the atoms, and another division would give other shares.", "zero_of_the_shifts": "The blank only adds HfO₂ to HfO₂, which should shift nothing, yet its vacuum step lies 0.41 ± 0.05 V from that of the stack with no layer, for an unknown cause. So the zero of these shifts is unsure by about that much, and those from the blank were mostly more negative than the measured ones. This layer's mean shift is negative from the blank and positive from the stack with no layer, so the calculation doesn't show which way it moves a threshold.", "threshold_shift_of_all_cells_V": {"mean": -0.045, "standard_error": 0.074, "cells": 126, "mean_from_the_stack_with_no_layer": 0.359}, "r2SCAN": {"vacuum_step_hafnia_less_silica_eV": -1.384, "slab_gap_eV": 3.057, "highest_filled_state_shares": {"O": 0.95, "Si": 0.0, "Hf": 0.04, "In": 0.0, "Ga": 0.0}, "lowest_empty_state_shares": {"O": 0.56, "Si": 0.03, "Hf": 0.03, "In": 0.28, "Ga": 0.11}, "threshold_shift_V": 0.241, "largest_force_left_eV_per_angstrom": 0.099, "dopants": {"Ga": {"effective_coordination_number": 4.09, "oxygen_bond_angstrom": 1.872, "share_of_its_oxygens_on_Si": 0.37, "share_of_its_oxygens_on_Hf": 0.37}, "In": {"effective_coordination_number": 4.44, "oxygen_bond_angstrom": 2.111, "share_of_its_oxygens_on_Si": 0.33, "share_of_its_oxygens_on_Hf": 0.5}}, "Si_O_Si_bridges": 40, "oxygens_on_one_Si": 16, "O_O_bonds": 0}, "structure_from_the_learned_potentials": {"cell_angstrom": [10.5, 10.5, 30.0], "elements": "O O O O O O Si O Si Si Si O O O O O Si Si Si O O O O O O Si Si Si O O O Si O O O O Si O O O O Si O O O O Si Si O O Si Si O O Si O O O O O Si Si Si Si O O O Si O O O Si O O Hf O O Hf O Hf O O O Hf O Hf O O O O Hf O Hf Hf Hf Hf O O O O O O Hf O O O Hf O Hf O O O O Hf O O Hf Hf O O O Hf O O Hf O Hf O O O Hf Hf O O O Hf Hf O O O O Hf O O In In Ga O O O O In O In O O O O In O O Ga Ga O O O Ga O O O Ga In O Ga", "tags": "101110011011010001010010011000100001011110010000100011110011111001010101211122122221221112212111211211222111121122221212211221122111221221112221111111111111111111111111111111", "positions_angstrom": [[7.976, 2.715, 9.716], [5.072, 6.774, 6.482], [5.408, 6.66, 10.102], [4.088, 4.421, 10.6], [6.299, 7.941, 14.495], [7.881, 7.636, 6.145], [1.552, 8.604, 6.487], [7.746, 7.948, 10.646], [4.085, 5.818, 9.806], [4.148, 9.952, 6.32], [7.775, 9.506, 11.143], [1.012, 7.139, 12.463], [2.979, 3.093, 6.389], [4.335, 0.676, 13.068], [3.766, 5.393, 8.212], [9.77, 1.144, 8.576], [4.413, 2.364, 6.621], [7.768, 7.738, 15.162], [8.202, 1.289, 8.98], [3.086, 6.809, 10.627], [1.189, 4.68, 7.971], [5.832, 3.13, 6.313], [1.119, 9.78, 12.836], [2.469, 7.542, 7.352], [9.342, 5.638, 5.424], [1.638, 6.419, 11.211], [4.213, 1.502, 11.699], [9.357, 4.074, 5.87], [6.7, 7.83, 8.336], [0.802, 9.751, 7.351], [0.759, 6.733, 9.902], [0.252, 5.694, 8.832], [4.373, 0.968, 5.772], [9.897, 6.681, 7.832], [2.63, 5.498, 5.889], [7.544, 5.455, 9.731], [3.447, 0.871, 8.774], [8.432, 3.925, 11.859], [0.658, 10.007, 10.074], [3.445, 8.627, 13.694], [1.706, 4.816, 11.627], [7.42, 2.819, 6.592], [1.883, 1.278, 8.59], [6.267, 0.009, 19.4], [0.444, 3.66, 5.782], [4.423, 2.023, 8.209], [1.805, 4.212, 6.514], [0.62, 0.262, 8.59], [6.554, 9.709, 12.165], [3.784, 10.035, 7.912], [9.432, 7.019, 6.291], [6.34, 7.835, 6.759], [1.494, 5.142, 15.243], [9.918, 4.586, 9.716], [6.916, 6.959, 9.69], [2.022, 10.238, 15.23], [8.34, 2.939, 5.184], [7.462, 1.465, 7.526], [5.757, 0.132, 15.292], [3.848, 0.658, 10.343], [3.154, 4.099, 11.892], [8.441, 4.187, 10.194], [1.241, 0.33, 16.516], [3.541, 6.37, 6.937], [8.438, 3.956, 7.268], [7.675, 0.043, 9.856], [2.795, 9.296, 5.614], [1.942, 9.067, 14.067], [5.598, 9.187, 6.194], [9.209, 9.762, 11.859], [0.24, 7.899, 5.748], [0.203, 10.38, 11.615], [7.762, 3.112, 22.797], [6.511, 4.936, 20.986], [2.375, 6.573, 20.628], [6.492, 8.392, 20.901], [7.761, 10.113, 22.798], [3.923, 1.358, 23.295], [0.456, 9.675, 17.349], [1.258, 6.608, 24.39], [7.806, 1.36, 24.755], [10.29, 6.61, 22.996], [10.289, 3.109, 22.998], [7.814, 3.253, 20.693], [2.553, 4.858, 24.766], [1.258, 3.108, 24.39], [1.147, 1.473, 20.513], [9.114, 6.59, 19.075], [6.273, 3.13, 15.026], [7.805, 4.86, 24.753], [6.513, 3.107, 24.384], [6.186, 6.584, 19.193], [9.175, 4.859, 23.282], [2.206, 3.069, 20.747], [5.113, 4.79, 19.579], [7.861, 9.954, 20.619], [0.112, 1.358, 24.81], [1.174, 4.834, 20.043], [8.11, 9.286, 15.841], [5.366, 1.357, 24.816], [5.745, 4.524, 17.612], [3.708, 6.572, 19.158], [1.259, 10.107, 24.39], [0.111, 4.859, 24.812], [2.512, 6.611, 22.809], [8.627, 3.653, 18.887], [10.174, 4.921, 18.507], [8.999, 4.901, 21.192], [4.691, 1.317, 19.37], [10.288, 10.108, 22.999], [1.154, 8.283, 20.062], [3.727, 1.579, 21.174], [5.036, 10.108, 23.003], [6.512, 6.607, 24.384], [2.553, 1.361, 24.767], [5.365, 8.357, 24.815], [4.956, 8.347, 19.602], [9.176, 1.358, 23.283], [3.696, 6.164, 16.126], [2.51, 3.112, 22.807], [7.763, 6.612, 22.797], [7.728, 6.612, 20.648], [9.312, 4.436, 16.555], [2.553, 8.36, 24.764], [3.925, 8.358, 23.293], [0.18, 1.495, 15.839], [5.249, 9.466, 13.659], [5.365, 4.858, 24.815], [7.805, 8.359, 24.752], [8.561, 1.345, 21.066], [10.188, 8.327, 18.652], [6.719, 10.234, 17.302], [0.111, 8.357, 24.812], [5.036, 3.108, 23.003], [5.469, 8.626, 17.589], [6.512, 10.107, 24.385], [9.176, 8.358, 23.282], [3.619, 8.169, 21.202], [6.015, 2.811, 19.841], [9.047, 8.359, 21.11], [5.037, 6.607, 23.001], [3.923, 4.858, 23.294], [2.51, 10.114, 22.808], [3.616, 4.848, 21.143], [5.622, 6.586, 16.954], [7.467, 3.515, 16.961], [2.659, 2.841, 17.406], [8.478, 9.481, 18.696], [7.56, 6.72, 16.402], [2.948, 2.516, 11.947], [5.213, 1.34, 17.417], [2.092, 10.135, 20.696], [3.484, 3.151, 19.036], [0.036, 6.109, 13.899], [7.839, 1.421, 16.855], [3.544, 3.039, 15.781], [5.595, 2.346, 11.532], [1.243, 7.834, 14.954], [6.785, 2.88, 13.016], [1.087, 3.738, 17.426], [0.156, 1.503, 11.708], [1.892, 6.722, 16.278], [9.758, 2.728, 12.63], [0.715, 6.719, 17.677], [3.862, 4.659, 13.25], [10.301, 3.896, 13.924], [3.345, 4.719, 14.953], [2.264, 1.087, 17.492], [3.706, 10.012, 19.397], [8.912, 7.254, 14.166], [0.21, 3.556, 15.727], [8.837, 0.64, 15.206], [8.452, 1.726, 13.546], [5.059, 1.848, 15.627]]}, "structure_after_r2SCAN": {"cell_angstrom": [10.5, 10.5, 30.0], "elements": "O O O O O O Si O Si Si Si O O O O O Si Si Si O O O O O O Si Si Si O O O Si O O O O Si O O O O Si O O O O Si Si O O Si Si O O Si O O O O O Si Si Si Si O O O Si O O O Si O O Hf O O Hf O Hf O O O Hf O Hf O O O O Hf O Hf Hf Hf Hf O O O O O O Hf O O O Hf O Hf O O O O Hf O O Hf Hf O O O Hf O O Hf O Hf O O O Hf Hf O O O Hf Hf O O O O Hf O O In In Ga O O O O In O In O O O O In O O Ga Ga O O O Ga O O O Ga In O Ga", "tags": "101110011011010001010010011000100001011110010000100011110011111001010101211122122221221112212111211211222111121122221212211221122111221221112221111111111111111111111111111111", "positions_angstrom": [[7.984, 2.712, 9.715], [5.072, 6.774, 6.482], [5.456, 6.62, 10.138], [4.059, 4.421, 10.518], [6.204, 7.894, 14.313], [7.881, 7.636, 6.145], [1.552, 8.604, 6.487], [7.775, 7.932, 10.629], [4.114, 5.836, 9.776], [4.148, 9.952, 6.32], [7.754, 9.502, 11.078], [1.066, 7.279, 12.376], [2.979, 3.093, 6.389], [4.332, 0.899, 13.178], [3.766, 5.393, 8.212], [9.77, 1.144, 8.576], [4.413, 2.364, 6.621], [7.734, 7.753, 14.917], [8.202, 1.289, 8.98], [3.123, 6.871, 10.542], [1.189, 4.68, 7.971], [5.832, 3.13, 6.313], [1.029, 9.933, 12.811], [2.469, 7.542, 7.352], [9.342, 5.638, 5.424], [1.675, 6.52, 11.141], [4.158, 1.571, 11.679], [9.357, 4.074, 5.87], [6.7, 7.83, 8.336], [0.802, 9.751, 7.351], [0.766, 6.778, 9.848], [0.252, 5.694, 8.832], [4.373, 0.968, 5.772], [9.897, 6.681, 7.832], [2.63, 5.498, 5.889], [7.566, 5.459, 9.587], [3.447, 0.871, 8.774], [8.376, 4.022, 11.778], [0.632, 9.973, 10.046], [3.364, 8.739, 13.481], [1.7, 4.918, 11.553], [7.42, 2.819, 6.592], [1.883, 1.278, 8.59], [6.016, 0.166, 19.035], [0.444, 3.66, 5.782], [4.423, 2.023, 8.209], [1.805, 4.212, 6.514], [0.62, 0.262, 8.59], [6.471, 9.734, 12.016], [3.784, 10.035, 7.912], [9.432, 7.019, 6.291], [6.34, 7.835, 6.759], [1.41, 5.282, 15.062], [9.938, 4.589, 9.723], [6.939, 6.952, 9.668], [2.083, 10.307, 15.154], [8.34, 2.939, 5.184], [7.462, 1.465, 7.526], [5.793, 0.095, 15.033], [3.783, 0.649, 10.373], [3.123, 4.164, 11.809], [8.436, 4.211, 10.122], [1.166, 0.412, 16.35], [3.541, 6.37, 6.937], [8.438, 3.956, 7.268], [7.662, 0.018, 9.792], [2.795, 9.296, 5.614], [1.891, 9.167, 13.97], [5.598, 9.187, 6.194], [9.15, 9.812, 11.837], [0.24, 7.899, 5.748], [0.138, 10.432, 11.544], [7.461, 3.201, 22.395], [6.23, 5.0, 20.593], [2.101, 6.656, 20.24], [6.216, 8.479, 20.496], [7.46, 10.202, 22.396], [3.622, 1.447, 22.893], [0.302, 9.791, 17.134], [0.957, 6.696, 23.988], [7.504, 1.449, 24.353], [9.989, 6.698, 22.594], [9.988, 3.198, 22.596], [7.517, 3.32, 20.295], [2.251, 4.947, 24.364], [0.957, 3.196, 23.988], [0.873, 1.586, 20.108], [8.866, 6.664, 18.728], [6.081, 3.106, 14.731], [7.504, 4.949, 24.351], [6.211, 3.196, 23.982], [5.935, 6.65, 18.811], [8.874, 4.948, 22.88], [1.941, 3.169, 20.349], [4.854, 4.845, 19.169], [7.566, 10.053, 20.242], [-0.189, 1.447, 24.408], [0.897, 4.92, 19.703], [8.085, 9.282, 15.547], [5.064, 1.446, 24.414], [5.557, 4.613, 17.218], [3.423, 6.665, 18.756], [0.957, 10.196, 23.988], [-0.19, 4.948, 24.41], [2.21, 6.7, 22.406], [8.357, 3.729, 18.516], [9.909, 4.994, 18.174], [8.711, 4.98, 20.793], [4.387, 1.39, 18.885], [9.987, 10.196, 22.597], [0.897, 8.388, 19.756], [3.447, 1.643, 20.741], [4.735, 10.197, 22.601], [6.211, 6.696, 23.982], [2.252, 1.45, 24.365], [5.064, 8.446, 24.413], [4.679, 8.388, 19.205], [8.874, 1.447, 22.881], [3.606, 6.302, 15.869], [2.209, 3.201, 22.405], [7.462, 6.701, 22.395], [7.449, 6.684, 20.26], [9.112, 4.446, 16.201], [2.252, 8.449, 24.362], [3.623, 8.446, 22.891], [0.141, 1.532, 15.574], [5.212, 9.436, 13.509], [5.064, 4.947, 24.413], [7.503, 8.448, 24.35], [8.284, 1.433, 20.693], [9.934, 8.4, 18.366], [6.577, 10.317, 17.001], [-0.19, 8.446, 24.41], [4.735, 3.197, 22.601], [5.314, 8.708, 17.233], [6.211, 10.196, 23.983], [8.875, 8.447, 22.88], [3.36, 8.235, 20.812], [5.739, 2.878, 19.414], [8.774, 8.451, 20.701], [4.736, 6.696, 22.599], [3.622, 4.946, 22.892], [2.209, 10.203, 22.406], [3.353, 4.949, 20.753], [5.569, 6.688, 16.59], [7.233, 3.506, 16.605], [2.48, 2.965, 17.039], [8.226, 9.571, 18.339], [7.555, 6.768, 16.175], [2.892, 2.583, 11.906], [4.986, 1.401, 16.957], [1.852, 10.263, 20.284], [3.273, 3.309, 18.664], [-0.003, 6.191, 13.72], [7.752, 1.455, 16.573], [3.327, 3.083, 15.418], [5.548, 2.334, 11.382], [1.148, 7.972, 14.839], [6.768, 2.951, 12.811], [0.883, 3.805, 17.159], [0.073, 1.552, 11.505], [1.808, 6.821, 16.128], [9.729, 2.782, 12.467], [0.517, 6.802, 17.43], [3.878, 4.78, 13.1], [10.381, 3.954, 13.671], [3.243, 4.834, 14.762], [2.131, 1.218, 17.359], [3.467, 10.049, 18.987], [8.796, 7.242, 13.842], [0.06, 3.58, 15.474], [8.808, 0.635, 14.989], [8.423, 1.808, 13.382], [4.802, 1.768, 15.089]]}, "run_times": ["melt and quench of 2 cells with the learned potential PET-MAD, 64 runs (174 atoms): 2,272 to 5,808 s each on 4 vCPUs (AMD EPYC, Intel Xeon).", "r²SCAN relaxation, 127 runs (174 atoms): 98 to 1,355 s each on 16 vCPUs (AMD EPYC, Intel Xeon).", "HSE06 single point, 4 runs (174 atoms): 565 to 763 s each on 16 vCPUs (AMD EPYC)."]}